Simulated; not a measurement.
{"formula": "Mn2RuRh9", "space_group": "P4/mmm", "property": "Bader charges", "method": {"name": "r²SCAN, with Bader's analysis of the density", "program": "our DFT code", "known_error": "In our tests on over 100 crystals, our DFT code's and VASP's mean charges of an element differed by 0.01 e in the median, and by about 0.3 e at most, in perchlorates, where our DFT code's match a calculation with all the electrons."}, "notes": ["Sites are numbered by element in the order of the structure's list, and are given only where an element's atoms differ by 0.05 e or more.", "A Bader charge is not an oxidation state: in a salt it's usually smaller, and in an alloy it also counts how the atoms share the space.", "Our own script averages the atoms' charges, and gives any maximum of the density on a bond between two like atoms of a non-metal or metalloid to those atoms.", "Electrons between the atoms, as in an electride, count as an atom's unless the density has a maximum there.", "The remaining notes are on the crystal's structure and ground state.", "r²SCAN can give a metal moments that are too large, or that the real one lacks, and can choose the wrong order."], "structure": {"cell": {"a": 3.791, "c": 11.444}, "sites": [["Mn", "2g", 0, 0, 0.3349], ["Ru", "1a", 0, 0, 0], ["Rh", "1c", 0.5, 0.5, 0], ["Rh", "2e", 0, 0.5, 0.5], ["Rh", "2h", 0.5, 0.5, 0.3323], ["Rh", "4i", 0, 0.5, 0.1637]], "relaxed_in": "r²SCAN", "starting_structure": "a calculated one from the Alexandria database"}, "values": {"mean_charges_e": {"Mn": 0.9, "Ru": 0.25, "Rh": -0.23}, "charges_of_unlike_sites_e": {"Rh1": -0.06, "Rh2": -0.32, "Rh3": -0.31, "Rh4": -0.18}, "mean_basin_volumes_Å3": {"Mn": 9.9, "Ru": 13.3, "Rh": 14.6}}, "ground_state": {"method": "r²SCAN", "program": "our DFT code", "energy_above_hull_meV_per_atom": 14, "magnetic_order": "antiferromagnetic"}, "run_times": {"this_property": ["Our DFT code, r²SCAN single point with Bader charges (12 atoms, 486 k-points, spin-polarised): 47 s on 16 vCPUs (AMD EPYC)."]}}